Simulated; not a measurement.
{"formula": "CsTlAsH", "space_group": "P3m1", "property": "orbital make-up of the electronic states", "method": {"name": "r²SCAN+rVV10, with Löwdin's projections of the states", "program": "our DFT code", "known_error": "In our tests on 61 crystals, our DFT code and VASP agreed within 0.05 eV on a centre and 1 point on a share nine times in ten, but another choice of orbitals often changes a share by 10 to 60% of itself, and typically moves a centre by 0.1 eV, or by 0.3 for an early metal's d and 0.7 for a metal's p."}, "notes": ["Our DFT code projects the states on free atoms' orbitals, made orthogonal by Löwdin's method, and our own script averages over energy, so counts and shares are approximate.", "A shell's centre is the mean energy of the middle 80% of its filled states, over all its element's atoms, and its marks are the means around their 10% and 90% points. Its count includes its share of the bonds, so a formally empty shell has one too.", "Energies are from the valence-band top, and states are counted down to −12 eV, or −17 for Cs 5p, Tl 6s, Tl 6p, As 4s and As 4p. A shell may have gaps between its marks, so its centre is a mean and needn't be a level. Weight in a distant band can pull a mark far out, and the centre too.", "The shares of the highest filled and the lowest empty state are means over any states that are degenerate with them. Those within 0.3 eV can differ, since a flatter band nearby can outweigh that state.", "The rest of the states lies in shells that aren't named, such as most elements' outer s, or in no orbital, as between the atoms. Most metals' empty p shells aren't projected on, so their neighbours' counts and shares take in part of that weight.", "The empty d shell of Cs isn't projected on, so the other atoms' shares take in part of that weight.", "These states are calculated without spin–orbit coupling, which would split Cs 5p and Tl 6p.", "The remaining notes are on the crystal's structure and ground state.", "Without spin–orbit coupling, a narrow gap in r²SCAN+rVV10 of a compound of Sb, Te, Hg or Tl can be too wide as well as too narrow."], "structure": {"cell": {"a": 4.824, "c": 6.148}, "sites": [["Cs", "1a", 0, 0, 0], ["Tl", "1b", "1/3", "2/3", 0.4344], ["As", "1c", "2/3", "1/3", 0.6178], ["H", "1c", "2/3", "1/3", 0.8695]], "relaxed_in": "r²SCAN+rVV10", "starting_structure": "a calculated one from the Alexandria database"}, "values": {"filled_shells": {"Cs 5p": {"electrons_per_atom": 5.9, "centre_eV": -9.03, "lower_mark_eV": -9.4, "upper_mark_eV": -8.7}, "Tl 6s": {"electrons_per_atom": 1.7, "centre_eV": -5.18, "lower_mark_eV": -6.6, "upper_mark_eV": -1.3}, "Tl 6p": {"electrons_per_atom": 1.6, "centre_eV": null, "lower_mark_eV": null, "upper_mark_eV": -0.3}, "As 4s": {"electrons_per_atom": 1.6, "centre_eV": -10.09, "lower_mark_eV": -11.6, "upper_mark_eV": -3.9}, "As 4p": {"electrons_per_atom": 3.7, "centre_eV": -2.06, "lower_mark_eV": -5.8, "upper_mark_eV": -0.4}, "H 1s": {"electrons_per_atom": 1.1, "centre_eV": -6.36, "lower_mark_eV": -11.4, "upper_mark_eV": -2.7}}, "shares_within_0.3_eV_of_the_valence_band_top_percent": {"As 4p": 41, "Tl 6p": 39, "Tl 6s": 12, "H 1s": 2, "As 4s": 1, "the rest": 6}, "shares_within_0.3_eV_of_the_conduction_band_bottom_percent": {"Tl 6p": 55, "As 4p": 7, "Tl 6s": 4, "H 1s": 4, "As 4s": 3, "the rest": 25}, "shares_of_the_highest_filled_state_percent": {"Tl 6p": 44, "As 4p": 37, "Tl 6s": 13, "the rest": 6}, "shares_of_the_lowest_empty_state_percent": {"Tl 6p": 58, "H 1s": 6, "As 4s": 3, "Tl 6s": 2, "the rest": 30}}, "ground_state": {"method": "r²SCAN+rVV10", "program": "our DFT code", "energy_above_hull_meV_per_atom": 70, "magnetic_order": "none"}, "notes_on_the_results": {"notes": ["Part of Tl 6p lies far down, among the s bands, which pull its lower mark down to −9.3 eV, and can pull its centre too, which comes out at −1.87 eV, so neither is given as a value.", "The highest energy at which Cs 5p holds most of the states is −8.71 eV, and the next band begins 2.65 eV above that."]}, "run_times": {"this_property": ["Our DFT code, r²SCAN+rVV10 single point with density of states (4 atoms, 144 k-points, 1,521-point k-mesh for the density of states): 29 s on 4 vCPUs (Intel Xeon)."]}}